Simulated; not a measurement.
{"formula": "Y2Co3Ni", "space_group": "R-3m", "property": "surface energy and work function", "of": {"face": "(0 1 -1 2)", "terminations": ["half a plane of Y, with CoNi at 0.86 Å beneath it as cut", "half a plane of Y, with 2 Co at 0.94 Å beneath it as cut"]}, "method": {"name": "r²SCAN on a slab", "program": "dft", "known_error": "In our r²SCAN tests on four faces of Fe and Ni, work functions were 0.25 to 1.0 eV too low, and Fe's mean surface energy matched measurement; other magnets' are untested."}, "notes": ["The slab was started in the crystal's magnetic order, and no other was tried at the face.", "The surface stress is rough: in our test on one face of a metal, it went from 0.8 to 1.9 N/m with the mesh and the thickness.", "The moments are sizes, for each element's outermost atoms, however deep those lie. Each is within a sphere whose radius is about 0.4 of its atom's shortest bond, so a change in that bond at the face changes the value by that alone.", "The cut leaves half of one plane on each side, and a face that ends in a whole plane can have very different values.", "The slab's two sides differ, so its energy and stress are their means, and any pair of numbers is in the order of the terminations.", "The slab is bare and stoichiometric. A learned potential (PET-OMat) chose its cut and starting positions, from which r²SCAN relaxed it, with its middle held. A reconstruction may have been missed, and no other thickness was tried.", "The remaining notes are on the crystal's structure and ground state.", "r²SCAN puts the magnetic metals Cr, Fe and Co too low in energy beside many of their compounds, so one that has been made can seem unstable, most of all where that element is among its competing phases.", "r²SCAN can give a metal moments that are too large, or that the real one lacks, and can choose the wrong order."], "caution": "Some of these results are doubtful; see the notes after them.", "values": {"mean_surface_energy_J_per_m2": 1.73, "work_function_eV": [3.18, 3.19], "mean_tensile_surface_stress_averaged_over_directions_N_per_m": 1.5, "outer_atoms_move_out_from_slab_middle_A": [{"Y": -0.12}, {"Y": -0.06}], "moment_within_spheres_of_topmost_atoms_μB": [{"Co": 1.63}, {"Co": 1.68}], "their_moment_within_spheres_in_the_crystal_μB": [{"Co": 1.57}, {"Co": 1.57}]}, "structure": {"cell": {"a": 4.932, "c": 13.248}, "sites": [["Y", "6c", 0, 0, 0.3806], ["Co", "9d", 0.5, 0, 0.5], ["Ni", "3a", 0, 0, 0]], "relaxed_in": "r²SCAN", "starting_structure": "a calculated one from the Alexandria database", "slab": {"atoms": 36, "thickness_A": 10.8, "surface_cell": {"a": 7.21, "b": 7.21, "gamma": 86.4}}}, "ground_state": {"method": "r²SCAN", "program": "dft", "energy_above_hull_meV_per_atom": 33, "magnetic_order": "ferromagnetic"}, "notes_on_the_results": {"notes": ["Relaxing moves Y atoms by up to 1.0 Å, so the values are of a face that has rearranged, and may no longer end as it was cut.", "The cut breaks 28.9 Y–Co (2.93 to 3.17 Å), 9.6 Y–Ni (2.92 Å), 7.7 Co–Co (2.47 Å), 7.7 Co–Ni (2.63 Å) and 7.7 Y–Y (3.11 to 3.16 Å) bonds per nm², for the two new faces together.", "Another cut of this face gives 1.76 J/m², as the mean of its two sides.", "Another cut of this face gives 1.77 J/m²."]}, "run_times": {"this_property": ["The learned potential PET-OMat, first guess at the structure, which DFT may not use (6 atoms): 6 s on 4 vCPUs (AMD EPYC).", "The learned potential PET-OMat, screening and relaxations of candidate slabs, 3 runs (at most 96 atoms): from 43 s (1 face) to 6.1 min (12 faces) on 16 vCPUs, summing to 8.2 min.", "r²SCAN relaxation in a fixed cell, 7 runs (spin-polarised, cell with vacuum): from 29 s (18 atoms, 64 k-points, 4 steps) to 3.9 min (36 atoms, 35 k-points, 10 steps) on 16 vCPUs (AMD EPYC), summing to 12 min.", "r²SCAN single point, 14 runs (spin-polarised): from 21 s (6 atoms, 1,815 k-points) to 5.8 min (36 atoms, 64 k-points, cell with vacuum) on 16 vCPUs, summing to 22 min.", "Together these used 11 vCPU-hours.", "These runs were for 7 cuts of its faces together."]}}